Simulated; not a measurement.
{"formula": "Ho2NiSn6", "space_group": "Cmmm", "property": "phonon-limited electrical resistivity", "method": {"name": "Harmonic phonons and their coupling to the electrons by linear response in r²SCAN, without spin–orbit coupling, and then the Boltzmann equation, whose result our own script scales to the converged plasma energy", "program": "our DFT code", "known_error": "In our tests it gave 0.35 to 1.6 times the measured resistivities of 37 compounds, and typically 0.85 times, but no crystal in those tests has 4f moments."}, "notes": ["The mesh of phonons stands for a supercell 13 Å wide. The electrons' smearing of 0.4 eV, with which the phonons were calculated, can hide a weak charge-density wave. For the sums over the Fermi surface, the phonons and their coupling were interpolated onto a much denser mesh.", "The resistivity that is given without an axis is the inverse of the conductivity's mean over directions, the mean free path is a mean too, and the plasma energy a root mean square.", "The 4f moments of Ho, which would scatter the carriers too, are left out.", "In our tests on 20 superconductors, λ in r²SCAN was typically 1.5 times the value inferred from experiment.", "The remaining notes are on the crystal's structure and ground state.", "Ho is calculated as trivalent, with its 4f electrons held in the core, so their moment and levels are left out. Its PAW file is pslibrary's, regenerated with an added f projector that was set by agreement with VASP.", "The ground state's values with spin–orbit coupling are our DFT code's without it, plus the changes that VASP finds in r²SCAN, since our DFT code can't add it with our PAW files that hold 4f electrons in the core."], "caution": "Some of these results are doubtful; see the notes after them.", "structure": {"cell": {"a": 4.317, "b": 22.728, "c": 4.376}, "sites": [["Ho", "4i", 0, 0.1758, 0], ["Ni", "2c", 0.5, 0, 0.5], ["Sn", "4i", 0, 0.4316, 0], ["Sn", "4j", 0, 0.0693, 0.5], ["Sn", "4j", 0, 0.2937, 0.5]], "relaxed_in": "r²SCAN", "starting_structure": "a calculated one from the Open Quantum Materials Database"}, "values": {"resistivity_300K_microohm_cm": 18, "resistivity_by_axis_300K_microohm_cm": {"a": 12, "b": 52, "c": 15}, "resistivity_rise_300K_percent_per_K": 0.35, "resistivity_77K_microohm_cm": 3.4, "resistivity_of_8nm_wire_along_best_of_three_axes_300K_microohm_cm": 26, "current_weighted_mean_free_path_300K_nm": 11, "drude_lifetime_300K_fs": 13, "electronic_thermal_conductivity_by_wiedemann_franz_300K_W_per_m_K": 41, "plasma_energy_eV": 4.6, "plasma_energy_by_axis_eV": {"a": 5.6, "b": 2.6, "c": 4.9}, "root_mean_square_fermi_speed_1e6_m_per_s": 0.79, "states_of_both_spins_at_fermi_level_per_eV_per_atom": 0.31, "electron_phonon_coupling_lambda": 0.31, "transport_electron_phonon_coupling": 0.32, "phonon_energy_below_which_half_of_the_transport_coupling_lies_meV": 13, "phonon_energy_below_which_half_of_the_resistivity_at_77K_lies_meV": 12}, "ground_state": {"method": "r²SCAN", "program": "our DFT code", "energy_above_hull_meV_per_atom": 0, "magnetic_order_without_4f_moments": "none"}, "notes_on_the_results": {"notes": ["In μΩ cm, the resistivity is 1207 times the transport coupling, λ_tr, over the square of the plasma energy in eV, times 0.98 for how fully 300 K excites the phonons, and times 0.99 for the rest: the current favours the states that scatter least, and the bands change within kT of the Fermi level. The rise with temperature and the value at 77 K are by Ziman's formula, which at 77 K lay 10 to 80% above the full Boltzmann equation in our tests.", "The wire is a square one along a, the best of three directions at right angles, whose walls scatter every electron diffusely. Wires in other directions may differ: in our two tests on cubic metals, they gave up to 7% more in NiAl, and about twice as much in ReO₃.", "The mean free path isn't scaled to the converged plasma energy, and its convergence with the mesh for the Fermi surface wasn't checked. With an eighth of the points on the mesh for the Fermi surface, the resistivity comes out 2% lower, and changes by up to 2% along single directions, and the wire's differs by 1%. The full mesh's density of states is within 3% of the converged one. The phonons' own mesh wasn't refined. The phonons were calculated directly at none of the wavevectors that would double the primitive cell, so an instability there could be missed.", "The remaining notes are on the crystal's structure and ground state.", "Learned potentials relaxed some other structures of this formula and put them higher, and DFT didn't calculate them, so one may still be lower."]}, "run_times": {"this_property": ["Our DFT code, r²SCAN single point, 2 runs (9 atoms): 13 s (60 k-points) and 51 s (480 k-points) on 4 vCPUs (Intel Xeon).", "Our DFT code, r²SCAN relaxation (9 atoms, 243 k-points, 3 steps): 12 s on 16 vCPUs (Intel Xeon).", "Our DFT code, r²SCAN DFPT electron–phonon coupling with its ground state, Boltzmann resistivity and Eliashberg equations (9 atoms, 243 k-points, 9-point q-mesh, 4,608-point fine k- and q-mesh): 69 min on 60 vCPUs (Intel Xeon).", "Together these used 69 vCPU-hours."]}}